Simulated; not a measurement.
{"formula": "PdHg", "space_group": "P4/mmm", "property": "Bader charges", "method": {"name": "r²SCAN, with Bader's analysis of the density", "program": "our DFT code", "known_error": "In our tests on over 100 crystals, our DFT code's and VASP's mean charges of an element differed by 0.01 e in the median, and by about 0.3 e at most, in perchlorates, where our DFT code's match a calculation with all the electrons."}, "notes": ["A Bader charge is not an oxidation state: in a salt it's usually smaller, and in an alloy it also counts how the atoms share the space.", "Our own script averages the atoms' charges, and gives any maximum of the density on a bond between two like atoms of a non-metal or metalloid to those atoms.", "Electrons between the atoms, as in an electride, count as an atom's unless the density has a maximum there.", "The values leave out spin–orbit coupling."], "values": {"mean_charges_e": {"Pd": -0.1, "Hg": 0.1}, "mean_basin_volumes_Å3": {"Pd": 16.6, "Hg": 18.4}}, "structure": {"cell": {"a": 3.049, "c": 3.763}, "sites": [["Pd", "1a", 0, 0, 0], ["Hg", "1d", 0.5, 0.5, 0.5]], "relaxed_in": "r²SCAN", "starting_structure": "a measured one from the Crystallography Open Database"}, "ground_state": {"method": "r²SCAN", "program": "our DFT code", "energy_above_hull_meV_per_atom": 0, "magnetic_order": "none"}, "run_times": {"this_property": ["Our DFT code, r²SCAN single point with Bader charges (2 atoms, 5,808 k-points): 7 s on 4 vCPUs (AMD EPYC)."]}}